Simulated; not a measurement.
{"formula": "Ba2LuAuO6", "space_group": "Fm-3m", "property": "band gap", "method": {"name": "HSE06, without phonons or spin–orbit coupling, but for the values that name the coupling", "program": "dft", "known_error": "In our one test on a compound with trivalent Cu, Ag or Au, the mixed-valent AgO, HSE06's gap was a few tenths of an eV narrower than the measured one, though it often overstates other metals' gaps between d levels."}, "notes": ["If this gap lies between the filled and the empty d levels of Au, excitations within that shell can absorb light far below it.", "The change that spin–orbit coupling makes to the gap is from HSE06 made self-consistent with it.", "Coordinates of k are in the reciprocal axes of the conventional cell."], "structure": {"cell": {"a": 8.321}, "sites": [["Ba", "8c", 0.25, 0.25, 0.25], ["Lu", "4a", 0, 0, 0], ["Au", "4b", 0.5, 0.5, 0.5], ["O", "24e", 0.2595, 0, 0]], "relaxed_in": "r²SCAN", "starting_structure": "a calculated one from the Alexandria database"}, "values": {"band_gap_eV": 3.13, "gap_type": "direct", "valence_top_at": "X", "conduction_bottom_at": "X", "least_direct_gap_eV": 3.13, "band_gap_with_spin_orbit_eV": 3.1, "least_direct_gap_with_spin_orbit_eV": 3.1}, "ground_state": {"method": "r²SCAN", "program": "dft", "energy_above_hull_meV_per_atom": 0, "band_gap_eV": 1.9, "band_gap_with_spin_orbit_eV": 1.85, "magnetic_order": "none"}, "notes_on_the_results": {"notes": ["The valence bands are as high at a point near k = (0.76, 0, 0), to within 0.01 eV.", "In hindsight, the test on AgO probably shows no error of HSE06's."]}, "run_times": {"this_property": ["HSE06 single point with band energies, 2 runs (10 atoms): 11 s (3×3×3 k-mesh, bands at 2 k-points) and 13 s (4×4×4 k-mesh, bands at 1 k-point) on 16 vCPUs (Intel Xeon).", "HSE06+SOC single point with band energies (10 atoms, 3×3×3 k-mesh, bands at 2 k-points): 40 s on 16 vCPUs (Intel Xeon).", "Together these used 17 vCPU-minutes."]}}